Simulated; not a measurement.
{"formula": "Fe4Co2GeSi", "space_group": "P-4m2", "property": "orbital make-up of the electronic states", "method": {"name": "r²SCAN, with Löwdin's projections of the states", "program": "our DFT code", "known_error": "In our tests on 61 crystals, our DFT code and VASP agreed within 0.05 eV on a centre and 1 point on a share nine times in ten, but another choice of orbitals often changes a share by 10 to 60% of itself, and typically moves a centre by 0.1 eV, or by 0.3 for an early metal's d and 0.7 for a metal's p."}, "notes": ["Our DFT code projects the states on free atoms' orbitals, made orthogonal by Löwdin's method, and our own script averages over energy, so counts and shares are approximate.", "A shell's centre is the mean energy of the middle 80% of its filled states, over all its element's atoms, and its marks are the means around their 10% and 90% points. Its count includes its share of the bonds, so a formally empty shell has one too.", "Energies are from the Fermi level, and states are counted down to −12 eV, or −17 for Ge 4s, Ge 4p and Si 3p. A shell may have gaps between its marks, so its centre is a mean and needn't be a level. Weight in a distant band can pull a mark far out, and the centre too.", "Densities of states are of both spins, and are converged to about 5%, except beside narrow peaks and in dips. Those at the Fermi level are averaged over about 0.1 eV, so beside a steep edge they take in its tail.", "The rest of the states lies in shells that aren't named, such as most elements' outer s, or in no orbital, as between the atoms. Most metals' empty p shells aren't projected on, so their neighbours' counts and shares take in part of that weight.", "The remaining notes are on the crystal's structure and ground state.", "r²SCAN puts the magnetic metals Cr, Fe and Co too low in energy beside many of their compounds, so one that has been made can seem unstable, most of all where that element is among its competing phases.", "r²SCAN can give a metal moments that are too large, or that the real one lacks, and can choose the wrong order."], "structure": {"cell": {"a": 3.978, "c": 5.635}, "sites": [["Fe", "1a", 0, 0, 0], ["Fe", "1c", 0.5, 0.5, 0.5], ["Fe", "2g", 0, 0.5, 0.2549], ["Co", "2g", 0, 0.5, 0.7445], ["Ge", "1b", 0.5, 0.5, 0], ["Si", "1d", 0, 0, 0.5]], "relaxed_in": "r²SCAN", "starting_structure": "a calculated one from the Open Quantum Materials Database"}, "values": {"filled_shells": {"Fe 3d": {"electrons_per_atom": 6.9, "centre_eV": -2.55, "lower_mark_eV": -4.9, "upper_mark_eV": -0.7}, "Co 3d": {"electrons_per_atom": 8.0, "centre_eV": -2.3, "lower_mark_eV": -4.5, "upper_mark_eV": -0.7}, "Ge 4s": {"electrons_per_atom": 1.4, "centre_eV": -10.27, "lower_mark_eV": -11.7, "upper_mark_eV": -5.6}, "Ge 4p": {"electrons_per_atom": 3.3, "centre_eV": -4.8, "lower_mark_eV": -6.9, "upper_mark_eV": -1.9}, "Si 3p": {"electrons_per_atom": 3.2, "centre_eV": -4.76, "lower_mark_eV": -6.9, "upper_mark_eV": -1.9}}, "states_at_the_fermi_level_per_eV_per_atom": 0.65, "mean_states_per_eV_per_atom_in_ranges_from_the_fermi_level": {"−1.5 to 0 eV": 1.08, "−0.3 to 0 eV": 0.73, "0 to 0.3 eV": 0.44, "0 to 1.5 eV": 0.54}, "shares_at_the_fermi_level_percent": {"Fe 3d": 49, "Co 3d": 35, "Ge 4p": 4, "Si 3p": 4, "Ge 4s": 1, "the rest": 7}, "states_at_the_fermi_level_per_eV_per_atom_of_its_element": {"Fe 3d": 0.64, "Co 3d": 0.91, "Ge 4s": 0.026, "Ge 4p": 0.2, "Si 3p": 0.2}}, "ground_state": {"method": "r²SCAN", "program": "our DFT code", "energy_above_hull_meV_per_atom": 49, "magnetic_order": "ferromagnetic"}, "notes_on_the_results": {"notes": ["Within 1.5 eV of the Fermi level the density of states, per eV and atom and averaged over about 0.1 eV, is highest (1.67) at −1.35 eV. It stays above half of that from −2.78 to −1.07 eV, which reaches beyond those 1.5 eV. Within 1.5 eV of the Fermi level it is lowest (0.17) at +0.65 eV."]}, "run_times": {"this_property": ["Our DFT code, r²SCAN single point with density of states (8 atoms, 567 k-points, 3,468-point k-mesh for the density of states, spin-polarised): 50 s on 16 vCPUs (AMD EPYC)."]}}